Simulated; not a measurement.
{"formula": "YAsO3", "space_group": "R3m", "property": "lattice thermal conductivity", "of": {"temperature_K": 300}, "method": {"name": "the phonons' Boltzmann equation with three-phonon, four-phonon and isotope scattering, and wave-like tunnelling between branches, on forces from r²SCAN", "program": "The DFT code, phono3py 4.13 and FourPhonon 1.3, with our own scripts for the force constants", "known_error": "In our test of r²SCAN near 300 K on 44 crystals that are bonded in three dimensions, it lay typically 13% above single crystals' measured values and 50% above polycrystals', and one in ten was off by a factor of 2."}, "notes": ["The crystal is taken as perfectly ordered, and any mixing of its elements on one kind of site, as in a solid solution, would usually lower the conductivity, and greatly if their masses differ widely.", "The conductivity is a mean over directions, for the perfect lattice as it is at 0 K, whether or not that survives to this temperature.", "The force constants were fitted to the forces in 166 randomly displaced supercells, with Born charges found by perturbation theory with r²SCAN.", "The strongest bonds set the cubic forces' share, which says little of a loosely held atom.", "The carriers' medians are weighted by the heat that each mode carries, and that of the free path needn't be the product of the other two. These medians follow whichever modes still carry the heat, so more scattering can raise them.", "Branches are counted from the lowest at each wavevector.", "The phonons' mesh has 2,541 wavevectors, and a listed mode's share of the heat is that of all its equivalent wavevectors together. The modes nearest Γ also stand for the longer waves that the mesh misses, so their shares, and those of the lowest frequencies, depend on the mesh.", "Tunnelling between branches is in the conductivity, and is left out of the shares of the heat and of the medians.", "The grains' walls are taken to scatter every phonon. The values by axis within one grain include tunnelling.", "Wavevectors q are in the reciprocal axes of the conventional cell.", "The remaining notes are on the crystal's structure and ground state.", "The gap in r²SCAN is typically 20 to 30% too narrow, by our tests."], "values": {"conductivity_W_per_m_K": 7.9, "conductivity_by_axis_W_per_m_K": {"a": 8.7, "b": 8.7, "c": 6.2}, "isotopically_pure_conductivity_W_per_m_K": 7.9, "conductivity_in_100_nm_grains_W_per_m_K": 4.5, "conductivity_by_axis_within_one_100_nm_grain_W_per_m_K": {"a": 5.2, "b": 5.2, "c": 3.1}, "frequency_below_which_heat_is_carried_in_100_nm_grains_cm-1": {"50%": 66, "90%": 126}, "percent_of_heat_by_the_lowest_three_branches_in_100_nm_grains": 89, "lattice_thermal_diffusivity_mm2_per_s": 4.2, "isochoric_heat_capacity_MJ_per_m3_K": 1.87, "heat_carriers": {"median_free_path_nm": 58, "median_speed_km_per_s": 2.4, "median_lifetime_ps": 19, "percent_of_heat_capacity_that_carries_half_the_heat": 1.2}, "frequency_below_which_heat_is_carried_cm-1": {"50%": 46, "90%": 103}, "percent_of_heat_by_frequency_cm-1": {"0 to 20": 13, "20 to 40": 31, "40 to 60": 19, "60 to 80": 13, "80 to 100": 14, "100 to 120": 5, "120 to 140": 1, "140 to 160": 0, "over 160": 5}, "percent_of_heat_by_branch": {"1": 28, "2": 38, "3": 28, "4": 1, "5": 0, "6": 0, "7 to 15": 4}, "modes_that_carry_the_most_heat": [{"branch": 3, "at": "q = (1/11, 0, 0)", "equivalent_wavevectors": 6, "frequency_cm-1": 34, "speed_km_per_s": 5.9, "lifetime_ps": 70, "percent_of_heat": 6.1}, {"branch": 2, "at": "q = (1/11, 0, 1/7)", "equivalent_wavevectors": 6, "frequency_cm-1": 19, "speed_km_per_s": 2.6, "lifetime_ps": 230, "percent_of_heat": 3.6}, {"branch": 2, "at": "q = (1/11, 0, 0)", "equivalent_wavevectors": 6, "frequency_cm-1": 14, "speed_km_per_s": 2.5, "lifetime_ps": 200, "percent_of_heat": 3.2}, {"branch": 1, "at": "q = (1/11, 0, 0)", "equivalent_wavevectors": 6, "frequency_cm-1": 14, "speed_km_per_s": 2.5, "lifetime_ps": 150, "percent_of_heat": 2.4}, {"branch": 3, "at": "q = (0, 0, 1/7)", "equivalent_wavevectors": 2, "frequency_cm-1": 24, "speed_km_per_s": 4.0, "lifetime_ps": 140, "percent_of_heat": 2.2}, {"branch": 2, "at": "q = (1/11, 1/11, 1/7)", "equivalent_wavevectors": 12, "frequency_cm-1": 28, "speed_km_per_s": 2.9, "lifetime_ps": 63, "percent_of_heat": 2.0}, {"branch": 1, "at": "q = (0, 1/11, 1/7)", "equivalent_wavevectors": 6, "frequency_cm-1": 18, "speed_km_per_s": 2.3, "lifetime_ps": 150, "percent_of_heat": 1.9}, {"branch": 1, "at": "q = (1/11, 0, 1/7)", "equivalent_wavevectors": 6, "frequency_cm-1": 15, "speed_km_per_s": 1.9, "lifetime_ps": 210, "percent_of_heat": 1.7}], "heat_capacity_weighted_anharmonic_linewidth_percent_of_frequency": 2.2, "cubic_forces_at_classical_thermal_displacements_percent_of_harmonic": 15, "four_phonon_percent_of_heat_carrying_phonons_scattering": 9, "tunnelling_percent_of_conductivity": 2}, "structure": {"cell": {"a": 6.092, "c": 8.114}, "sites": [["Y", "3a", 0, 0, 0], ["As", "3a", 0, 0, 0.3554], ["O", "9b", 0.1922, 0.8078, 0.8983]], "relaxed_in": "r²SCAN", "starting_structure": "a calculated one from the Alexandria database"}, "ground_state": {"method": "r²SCAN", "program": "dft", "energy_above_hull_meV_per_atom": 77, "magnetic_order": "none"}, "notes_on_the_results": {"notes": ["The conductivity would be 10% higher without four-phonon scattering, and 1% lower in the relaxation-time approximation.", "Our own correction for the longest sound waves, which phono3py's mesh samples poorly, gives 11% of the conductivity.", "By the fitted force constants, the lowest optical mode at Γ is 145 cm⁻¹, moving the atoms mostly perpendicular to c, with 100% of its kinetic energy on O; and the lowest mode of the waves that double the cell, at q = (1/2, 0, 1/2), is 46 cm⁻¹, moving the atoms mostly perpendicular to c, with 41% of its kinetic energy on Y, 37% on As and 23% on O. A mode can be low because its atoms are heavy, so these shares needn't show which atom is held most loosely.", "A separate calculation of its harmonic spectrum, by frozen waves, found no imaginary mode at its own wavevectors."]}, "run_times": {"this_property": ["Drawing of randomly displaced supercells: 1 s on 4 vCPUs (AMD EPYC).", "r²SCAN single point, 170 runs: from 5 s (20 atoms, 2×2×2 k-mesh) to 21 s (30 atoms, 18 k-points) on 4 vCPUs (AMD EPYC), summing to 28 min.", "r²SCAN DFPT permittivity and Born charges with their ground state (5 atoms, 108 k-points, further k-points of its own for the field's response): 8 s on 4 vCPUs (AMD EPYC).", "phono3py and FourPhonon, phonon Boltzmann transport with three-phonon scattering and randomly sampled four-phonon processes, after a fit of force constants to given forces (5 atoms, 2,541 three-phonon q-points): 3.4 min on 16 vCPUs (AMD EPYC).", "Together these used 2.8 vCPU-hours."]}}